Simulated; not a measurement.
{"material": "amorphous Ge₂₇As₂₅Te₂₉Se₁₉", "family": "infrared chalcogenide glasses", "design": {"base": "Ge", "second": "Te", "second_percent": 29, "third": "Se", "third_percent": 19, "fourth": "As", "fourth_percent": 25}, "nominal_atomic_percent": {"As": 25.0, "Ge": 27.0, "Se": 19.0, "Te": 29.0}, "method": "One cell of this glass, which learned potentials quenched from the melt and DFT then relaxed. One cell's values scatter about the glass's. The melts were cooled under a load, which was chosen to bring six trial glasses near their measured densities. So fast a quench leaves more disorder than a real glass has, and the composition may really crystallise or unmix. VASP then calculated the cells in r²SCAN+rVV10 at one k-point, without spin. A cell counts as relaxed if no force is over 0.15 eV/Å. A learned potential proposes how the ions follow a strain or a field, and directions in which it slides are pinned. That can leave one cell's modulus a fifth too high. The moduli are Voigt's averages, an upper bound. Neighbours are counted within 0.4 Å of the sum of their covalent radii but not across four-membered rings, and their means are over the atoms. The mean bond length averages each kind of bond's median. The formation energy is from the elements' crystals and molecules, whose runs had their own cutoff and k-meshes, with no correction. The electrons' responses are plain r²SCAN's. The spectrum is of independent electrons on a finer mesh, with the empty bands raised by HSE06's shift. Tauc's line is fitted where α is 100,000 to 400,000 per cm. The index is at 1550 nm, from that spectrum alone. The index leaves out the defects' absorption, below the Tauc gap or under 0.25 eV in r²SCAN. A nearly gapless cell's index can be a fifth from the others'.", "check_against_measurements": {"summary": "Against measurements on chalcogenide films and glasses, this method's mean error, and its root-mean-square error in a change, were: density 3% low and 4% (32 cases, and 1 with no value); Young's modulus 14% low and 20% (32 cases); index 7% high and 11% (18 cases); dielectric constant κ 4% high and 24% (8 cases, and 2 with no value); Tauc gap 22% low and 29% (27 cases). Over amorphous materials of all sorts, they were 1% high and 2% for 50 bond lengths, and 1% high and 13% for 53 coordination numbers. Between like materials the Tauc gap did no better than predicting no change. There were too few cases to judge dielectric constant κ. No formation energy or thermal conductivity was compared.", "properties": {"density": {"bar": "met", "least_change_taken_as_resolved": "10%"}, "Young's modulus": {"bar": "missed, with an error in a change of 20%, against a bar of 13% and 44% for predicting no change", "least_change_taken_as_resolved": "22%"}, "refractive index": {"bar": "missed, with an error in a change of 11%, against a bar of 3.5% and 22% for predicting no change", "least_change_taken_as_resolved": "13%"}, "mean bond length": {"bar": "missed, with an error in a change of 2.7% among films, against a bar of 2% and 22% for predicting no change", "least_change_taken_as_resolved": "4%"}, "mean coordination number": {"bar": "missed, with an error in a change of 13% (15% among films), against a bar of 10% and 69% for predicting no change", "least_change_taken_as_resolved": "17%"}}, "failed": {"Tauc gap, between like materials": "an error in a change of 29%, against a bar of 9% and 24% for predicting no change"}}, "doubts": ["Its gap in r²SCAN is under 0.25 eV on the spectrum's finer mesh, and defect levels often inflate such a cell's ε∞, which here is 13.7."], "atoms_in_the_cell": {"As": 24, "Ge": 26, "Se": 18, "Te": 28}, "density_g_per_cm3": 4.978, "youngs_modulus_gpa": 23.97, "mean_coordination": 2.812, "mean_bond_length_angstrom": 2.539, "formation_energy_ev_per_atom": 0.011, "static_dielectric_constant": 22.461, "refractive_index": 3.878, "tauc_gap_ev": 0.642, "bulk_modulus_gpa": 17.953, "shear_modulus_gpa": 9.382, "electronic_dielectric_constant": 13.673, "hse06_gap_between_levels_at_gamma_ev": 0.663, "failures": [], "structure_from_the_learned_potential": {"cubic_cell_side_angstrom": 14.328, "positions_angstrom": {"As": [[10.578, 7.866, 4.671], [13.003, 13.133, 10.47], [10.755, 12.64, 1.969], [11.35, 9.337, 1.128], [7.415, 12.407, 9.888], [7.808, 13.771, 7.846], [4.539, 13.878, 0.34], [10.547, 0.713, 2.448], [12.436, 8.872, 6.073], [8.791, 7.57, 6.57], [2.758, 13.69, 12.061], [9.684, 0.925, 8.643], [4.803, 10.64, 1.983], [4.799, 12.999, 2.618], [10.108, 8.291, 12.427], [2.88, 9.331, 11.035], [3.705, 1.839, 0.175], [0.59, 5.917, 11.741], [5.478, 6.323, 7.98], [3.905, 1.596, 12.02], [0.751, 1.155, 13.282], [13.34, 3.957, 11.543], [5.211, 8.392, 4.46], [8.677, 6.347, 9.365]], "Ge": [[7.008, 4.76, 4.314], [2.791, 8.294, 5.357], [6.793, 0.126, 14.018], [3.475, 10.718, 14.274], [6.525, 10.367, 8.845], [11.506, 5.357, 10.634], [2.263, 12.906, 2.843], [6.562, 6.723, 5.778], [14.243, 3.131, 0.26], [5.124, 0.498, 5.939], [6.528, 6.684, 1.305], [12.642, 1.156, 3.716], [8.64, 12.637, 3.47], [12.143, 12.032, 3.893], [0.061, 0.775, 10.883], [6.669, 1.18, 3.94], [5.686, 3.112, 0.861], [2.165, 5.811, 8.072], [7.081, 10.483, 1.168], [11.431, 1.198, 0.211], [13.837, 8.759, 12.556], [11.327, 0.101, 6.988], [13.536, 6.721, 5.649], [2.608, 1.165, 3.225], [10.676, 13.855, 10.437], [13.513, 9.947, 4.144]], "Se": [[11.908, 3.534, 0.386], [1.534, 11.865, 0.699], [11.647, 5.695, 4.588], [8.317, 5.745, 2.542], [13.864, 13.556, 4.395], [8.303, 10.179, 3.169], [7.067, 4.713, 8.763], [5.921, 0.892, 8.192], [2.605, 8.153, 7.734], [11.041, 7.204, 0.019], [2.037, 14.198, 9.823], [13.838, 2.697, 9.588], [4.532, 7.019, 2.573], [7.226, 8.46, 14.191], [11.939, 2.091, 5.797], [7.766, 1.934, 0.961], [5.76, 5.149, 13.967], [0.704, 10.29, 11.014]], "Te": [[4.146, 11.368, 8.239], [1.352, 6.475, 4.143], [10.639, 4.738, 8.306], [6.457, 1.204, 11.675], [4.445, 11.536, 11.87], [13.488, 13.282, 7.902], [6.523, 8.517, 10.565], [0.367, 2.722, 2.928], [10.284, 12.247, 5.774], [3.995, 4.432, 6.85], [8.204, 12.271, 13.89], [9.236, 5.461, 11.943], [13.673, 8.525, 1.979], [9.893, 1.098, 12.384], [11.756, 10.58, 13.131], [3.045, 8.294, 13.459], [7.546, 9.903, 6.461], [12.012, 7.957, 10.528], [13.955, 5.361, 7.815], [2.824, 5.264, 10.546], [8.395, 2.831, 5.247], [9.79, 11.431, 10.114], [1.286, 5.307, 14.219], [13.405, 13.832, 0.01], [5.083, 12.159, 5.761], [2.53, 1.096, 5.882], [4.896, 3.354, 3.375], [1.661, 10.728, 4.852]]}}, "structure_relaxed_by_dft": {"cubic_cell_side_angstrom": 14.253, "positions_angstrom": {"As": [[10.526, 7.814, 4.724], [12.864, 12.946, 10.462], [10.732, 12.464, 2.051], [11.32, 9.226, 1.18], [7.222, 12.397, 9.762], [7.763, 13.694, 7.725], [4.634, 13.933, 0.254], [10.37, 0.596, 2.472], [12.467, 8.639, 6.143], [8.773, 7.375, 6.618], [2.868, 13.711, 12.018], [9.608, 0.927, 8.623], [4.841, 10.734, 2.049], [4.812, 13.122, 2.576], [10.113, 8.258, 12.33], [2.913, 9.397, 10.947], [3.775, 1.963, 0.038], [0.554, 5.82, 11.597], [5.336, 6.337, 7.909], [4.076, 1.666, 11.809], [0.748, 1.108, 13.311], [13.123, 3.916, 11.597], [5.127, 8.426, 4.581], [8.492, 6.369, 9.389]], "Ge": [[6.965, 4.83, 4.202], [2.708, 8.113, 5.395], [6.907, 0.318, 13.946], [3.519, 10.696, 14.239], [6.469, 10.281, 8.706], [11.382, 5.31, 10.538], [2.247, 12.973, 2.81], [6.537, 6.673, 5.753], [14.113, 3.163, 0.234], [5.07, 0.528, 5.832], [6.551, 6.822, 1.284], [12.546, 1.138, 3.667], [8.638, 12.44, 3.595], [12.156, 11.908, 3.968], [0.009, 0.671, 10.929], [6.624, 1.289, 3.888], [5.692, 3.279, 0.815], [2.023, 5.486, 7.977], [7.113, 10.52, 1.193], [11.298, 1.179, 0.264], [13.827, 8.756, 12.512], [11.274, 0.102, 7.004], [13.47, 6.474, 5.514], [2.577, 1.292, 2.995], [10.56, 13.748, 10.401], [13.488, 9.806, 4.221]], "Se": [[11.769, 3.503, 0.576], [1.586, 11.887, 0.6], [11.505, 5.622, 4.419], [8.349, 5.834, 2.47], [13.828, 13.508, 4.428], [8.33, 9.996, 3.153], [6.776, 4.768, 8.992], [5.824, 0.835, 8.107], [2.188, 7.863, 7.739], [11.025, 7.125, 14.242], [1.964, 14.02, 9.8], [13.548, 2.583, 9.68], [4.547, 7.166, 2.553], [7.243, 8.564, 14.049], [11.799, 2.07, 5.758], [7.829, 2.22, 0.928], [5.638, 5.322, 13.882], [0.732, 10.373, 11.021]], "Te": [[4.073, 10.908, 7.788], [1.435, 6.227, 4.09], [10.442, 4.671, 8.253], [6.636, 1.356, 11.564], [4.474, 11.497, 11.815], [13.462, 13.223, 7.924], [6.489, 8.461, 10.467], [0.357, 2.798, 2.867], [10.317, 12.08, 5.896], [4.028, 4.257, 6.857], [8.299, 12.353, 13.903], [9.151, 5.503, 11.926], [13.655, 8.452, 2.003], [10.023, 1.329, 12.211], [11.735, 10.529, 13.139], [3.168, 8.256, 13.34], [7.723, 9.802, 6.473], [12.036, 7.915, 10.439], [13.813, 4.881, 7.528], [2.633, 4.793, 10.421], [8.344, 2.949, 5.227], [9.543, 11.359, 10.245], [1.161, 5.391, 14.148], [13.291, 13.765, 0.185], [5.235, 12.125, 5.588], [2.496, 1.08, 5.703], [4.836, 3.458, 3.306], [1.713, 10.515, 4.774]]}}, "run_times": ["melt and quench on a learned NEP in LAMMPS, and an anneal on PET-MAD-S 1.6, 6 runs (96 to 104 atoms): 1,027 to 1,681 s each on 4 vCPUs (AMD EPYC).", "r²SCAN+rVV10 relaxation in VASP, 6 runs (96 to 104 atoms): 466 to 2,291 s each on 16 vCPUs (AMD EPYC).", "r²SCAN response to a field in VASP, 4 runs (96 to 104 atoms): 2,723 to 4,114 s each on 16 vCPUs (AMD EPYC).", "r²SCAN+rVV10 force constants in VASP, 4 runs (96 to 104 atoms): 409 to 952 s each on 16 vCPUs (AMD EPYC, Intel Xeon).", "r²SCAN+rVV10 elastic constants in VASP, 6 runs (96 to 104 atoms): 875 to 1,734 s each on 16 vCPUs (AMD EPYC, Intel Xeon).", "HSE06 levels in VASP, 4 runs (96 to 104 atoms): 191 to 206 s each on 16 vCPUs (AMD EPYC, Intel Xeon).", "r²SCAN optical spectrum in VASP, 4 runs (96 to 104 atoms): 421 to 758 s each on 16 vCPUs (AMD EPYC)."]}